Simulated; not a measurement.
{"formula": "Rb2CrSnCl6", "space_group": "C2/m", "property": "refractive index and optical absorption", "method": {"name": "r²SCAN+U+rVV10 by independent particles, moved to HSE06's gap, without excitons, local fields, phonons or spin–orbit coupling", "program": "dft", "known_error": "We have no test on magnets, and in our tests on 54 other crystals with direct gaps over 1.2 eV, it missed the refractive index measured below the gap by 3% on average."}, "notes": ["The onsets share the error of HSE06's gap. In our tests on 44 magnetic insulators of 3d metals, HSE06 missed the measured gap, mostly an edge of absorption, by 0.7 eV on average, and was usually too wide.", "The remaining notes are on the crystal's structure and ground state.", "In our tests on five chlorides and bromides, the gap in r²SCAN with a U was up to 1.5 eV too narrow.", "r²SCAN+U+rVV10 can choose the wrong magnetic order, or give one to a crystal that really has none.", "With a U, an order of the d orbitals can distort a crystal far more than it really does."], "caution": "Some of these results are doubtful; see the notes after them.", "structure": {"cell": {"a": 12.73, "b": 7.154, "c": 7.395, "beta": 122.48}, "sites": [["Rb", "4i", 0.2578, 0, 0.7659], ["Cr", "2a", 0, 0, 0], ["Sn", "2d", 0, 0.5, 0.5], ["Cl", "4i", 0.2453, 0, 0.3132], ["Cl", "8j", 0.0392, 0.2368, 0.8104]], "relaxed_in": "r²SCAN+U+rVV10 (U = 1 eV on Cr)", "starting_structure": "a calculated one from the Alexandria database"}, "values": {"refractive_index_at_long_wavelengths": 1.87, "electronic_permittivity": 3.51, "refractive_index_at_589_nm": 1.96, "refractive_index_at_589_nm_by_polarisation": {"at 4° from a": 1.93, "along b": 1.96, "nearly perpendicular to the ab plane": 2.0}, "birefringence_at_long_wavelengths": 0.031, "birefringence_at_589_nm": 0.078, "abbe_number": null, "onset_of_direct_absorption_at_1_per_μm_eV": 2.43, "onset_above_band_gap_eV": 0.13, "onset_of_direct_absorption_at_10_per_μm_eV": 3.79, "direct_absorption_at_589_nm_per_μm": 0, "efficiency_of_an_ideal_solar_cell_0.5_μm_thick_by_direct_absorption_percent": 8.0}, "ground_state": {"method": "r²SCAN+U+rVV10", "program": "dft", "energy_above_hull_meV_per_atom": 47, "magnetic_order": "antiferromagnetic", "kind_of_order_is_decided_in_this_method": false}, "notes_on_the_results": {"notes": ["Every transition is moved up by 1.36 eV, which makes the least direct gap 2.39 eV, as in HSE06. The band gap in HSE06 is 2.30 eV, and without phonons nothing is absorbed between the two.", "The transition across r²SCAN+U+rVV10's least direct gap is forbidden or nearly so: its Kane energy 2|p|²/m is under 0.01 eV. The first transition at that point whose mean Kane energy is 1 eV or more lies 1.54 eV higher.", "Some polarisation reaches 1 per μm at 2.42 eV, but from 2.85 to 3.71 eV none does, and only at 3.99 eV do they all. The first polarisation lies nearly perpendicular to the ab plane and the last perpendicular to the bc plane, 64° apart. In between, the strongest absorption falls back to 0.00 per μm, at 2.98 eV.", "Up to 9 eV, the mean ε₂, smoothed by 0.1 eV, has 6 peaks, of which the lowest in energy and the most prominent are 0.63 at 2.7 eV, 2.5 at 4.1 eV, 3.0 at 5.5 eV and 3.1 at 7.0 eV.", "The mean index rises by 0.1274 from 656 to 486 nm, for an Abbe number of 7.6, which doesn't count, since the crystal absorbs at or near those wavelengths.", "Sunlight (AM1.5G) offers 8.9 mA/cm² above the band gap of 2.30 eV, of which a film 500 nm thick on a mirror, with no reflection at its front, absorbs 4.4 by direct transitions. With only the radiative loss of a perfect absorber with that gap, a film's efficiency would be 8.0%. That is as uncertain as the absorption near the edge.", "The shift exceeds the gap that it corrects, so the strength of the absorption near the edge is uncertain. Where that absorption is strong, the index is uncertain too, even at long wavelengths. In a magnet one shift for all transitions is crude, and those within an ion's own shell, which colour many such crystals, are missing.", "A weaker band lies below the main absorption, and the onset at 1 per μm may be either's.", "The remaining notes are on the crystal's structure and ground state.", "The crystal's relaxation began in space group Fm-3m with 10 atoms in the primitive cell, and didn't keep that symmetry.", "The magnetic order is undecided, since the lowest states are too close to rank with confidence.", "The gap depends on the order: in r²SCAN+U+rVV10 and on the same k-points, another state, with a net moment of 4.0 μB per formula unit, has a gap that is 0.75 eV narrower."]}, "run_times": {"this_property": ["HSE06 single point with band energies (20 atoms, 15 k-points, bands at 7 k-points, spin-polarised): 1.7 min on 16 vCPUs (Intel Xeon).", "r²SCAN+U+rVV10 single point with independent-particle optics (20 atoms, 256 k-points, 199 bands, k·p interpolation between the k-points, spin-polarised): 5.1 min on 16 vCPUs (Intel Xeon).", "r²SCAN+U+rVV10 single point with independent-particle optics (20 atoms, 256 k-points, 1 k-point for the optics, 42 empty bands, spin-polarised): 4.0 min on 16 vCPUs (Intel Xeon).", "Together these used 2.9 vCPU-hours."]}}